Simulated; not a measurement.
{"material": "P4/mmm TiAlN₂(001) [rock salt (100)] on P6₂22 NbSi₂(0001)", "family": "joints between two conductors", "design": {"substrate": "NbSi2", "film": "TiAlN2", "fit": 1}, "method": "One abrupt interface between two stoichiometric slabs in vacuum, at 0 K, with the film strained to the substrate. Indices are on the axes of each space group's standard setting. Each crystal was relaxed beforehand in r²SCAN+rVV10 in VASP. The learned potential PET-MAD ranked its faces and endings, and with D3 chose the arrangement, and but for magnetic metals and some other magnets set the film's thinning and inner displacements and each slab's far face, which DFT holds as they are. r²SCAN+rVV10 in our DFT code (PAW, 480 eV, dipole correction) relaxed up to 6 Å on each side of the interface, and the same atoms of each slab alone, for up to three pairs of endings. The values are those of the pair with the highest work of separation less the cost of its two cuts, which is the potential's less what the bare slabs gain in DFT.", "check_against_measurements": {"summary": "The works were compared with published values for 30 pairs. The 6 pairs of solid elements, whose values rest on estimated surface energies, were 0.27 J/m² off (root mean square), but the 24 of a metal on a carbide, nitride or boride, mostly measured as liquid drops and then raised by 28% (the median by which the solid metals' calculated surface energies exceed their liquids' measured surface tensions), were 1.3 J/m² too high on average, and their differences hardly beat predicting none (1.15 against 1.26 J/m²). The work functions of 41 faces, nearly all of elements, were 0.31 eV off, and 0.11 eV too low on average. Works between other compounds, and the distance, are unchecked. About a fifth of the library was added after this comparison: most of its magnets, ordered alloys and semimetals, every crystal of over 24 atoms, and those with Pr, Nd or a noble gas.", "properties": {"work of separation": {"bar": "missed, with an error in a change of 1.18 J/m², against a bar of 0.45 and 1.44 for predicting no change", "least_change_taken_as_resolved": "1.45 J/m²"}, "contact potential": {"bar": "missed, with an error in a change of 0.41 eV, against a bar of 0.30 and 0.82 for predicting no change", "least_change_taken_as_resolved": "0.45 eV"}}}, "warnings": ["Under this face, TiAlN₂'s ordered cell has planes with unlike shares of Al and Ti, where a random alloy's are alike. So its bare levels and the values belong to this ordering and ending, and needn't be the alloy's.", "TiAlN₂ is a small ordered cell, which stands for a crystal whose mixed atoms are usually disordered.", "Nothing tests how far the two crystals would react in time, or whether this interface could be grown. Other faces, endings or oxygen contents can give very different values."], "substrate": {"formula": "NbSi2", "space_group": "P6_222", "lattice_lengths_A": [4.785, 4.785, 6.576], "face": "(0001)", "cells_in_the_ending": 1, "outer_planes_before_relaxing": "NbSi₂, NbSi₂ at 2.2 Å", "on_the_relaxed_bare_face": "each element's outermost atom lies at a depth of 0.0 Å for Si and 0.1 Å for Nb", "bare_work_function_eV": 4.11}, "film": {"formula": "TiAlN2", "space_group": "P4/mmm", "lattice_lengths_A": [2.923, 2.923, 4.207], "face": "(001)", "cells_in_the_ending": 1, "outer_planes_before_relaxing": "TiN, AlN at 2.1 Å", "on_the_relaxed_bare_face": "each element's outermost atom lies at a depth of 0.0 Å for N, 0.1 Å for Ti and 2.1 Å for Al", "note": "The lattice lengths are the unstrained crystal's, and the bare levels the strained film's.", "bare_work_function_eV": 1.6}, "fit": "12 cells of TiAlN₂(001) on 5 of NbSi₂(0001), with [110] along [1-100], in 99.1 Å² and 234 atoms; the film is strained by +0.2% and −3.6% in the plane and +1.7% along its normal", "values": {"work_of_separation_J_per_m2": 3.33, "shortest_distance_across_A": 2.39, "contact_potential_eV": -2.52}, "standard_errors": {}, "definitions": {"work_of_separation_J_per_m2": "The energy to part the interface into two relaxed slabs, with the film still strained.", "shortest_distance_across_A": "The shortest distance between an atom of the substrate and one of the film.", "contact_potential_eV": "The film's work function less the substrate's, on the bare faces that join."}, "search": ["the learned potential PET-MAD, with D3's dispersion, relaxed 32 placings of 2 pairs of endings, and has a work of separation of 3.06 J/m² for this one", "NbSi₂ ends, before relaxing and in one cell of its face, in NbSi₂, NbSi₂ at 2.2 Å", "TiAlN₂ ends, before relaxing and in one cell of its face, in TiN, AlN at 2.1 Å", "TiAlN₂'s indices are on its ordered cell's axes, and its (001) is the (100) face of its parent rock salt"], "other_endings": ["in the same DFT with TiAlN₂ ending in AlN, TiN at 2.1 Å, which ranks 1.59 J/m² behind: contact potential −1.67 eV and work of separation 1.75 J/m², with a bare work function of 2.44 eV for TiAlN₂ and Al–Si nearest across (its joined cell's furthest atom, of Al, moved 0.56 Å)"], "bonding": "shortest distance across 2.39 Å (N–Nb, the film's atom first); contacts within 1.17 times their covalent radii and 0.7 Å of both atoms' shortest: N–Nb 3.0 per nm² at 2.39–2.57 Å, Ti–Si 18.2 per nm² at 2.49–3.00 Å, Ti–Nb 10.1 per nm² at 2.72–3.09 Å", "structure": {"cell_A": [[0.0, 8.287, 0.0], [-11.961, -4.144, 0.0], [0.0, 0.0, 38.4]], "symbols": "Nb Si Si Nb Si Si Nb Si Si Nb Si Si Nb Si Si Nb Si Si Nb Si Si Nb Si Si Nb Si Si Nb Si Si Nb Si Si Nb Si Si Nb Si Si Nb Si Si Nb Si Si Nb Si Si Nb Si Si Nb Si Si Nb Si Si Nb Si Si Nb Si Si Nb Si Si Nb Si Si Nb Si Si Nb Si Si Nb Si Si Nb Si Si Nb Si Si Nb Si Si Nb Si Si Al N Ti N Al N Ti N Al N Ti N Al N Ti N Al N Ti N Al N Ti N Al N Ti N Al N Ti N Al N Ti N Al N Ti N Al N Ti N Al N Ti N Al N Ti N Al N Ti N Al N Ti N Al N Ti N Al N Ti N Al N Ti N Al N Ti N Al N Ti N Al N Ti N Al N Ti N Al N Ti N Al N Ti N Al N Ti N Al N Ti N Al N Ti N Al N Ti N Al N Ti N Al N Ti N Al N Ti N Al N Ti N Al N Ti N Al N Ti N Al N Ti N Al N Ti N", "substrate_atoms": 90, "positions_from_the_learned_potential_A": [[-9.57, 4.15, 7.18], [-7.12, 2.78, 7.12], [-9.63, 1.37, 7.12], [-8.38, 2.07, 9.32], [-10.82, 3.49, 9.3], [-5.93, 0.66, 9.3], [-5.98, 2.07, 11.48], [-8.32, 3.49, 11.49], [-8.42, 0.66, 11.49], [-9.57, 4.15, 13.68], [-7.17, 2.83, 13.66], [-9.58, 1.31, 13.66], [-8.39, 2.07, 15.82], [-10.83, 3.48, 15.88], [-5.92, 0.65, 15.81], [-6.08, 2.07, 17.9], [-8.52, 3.42, 18.02], [-8.51, 0.71, 18.02], [-4.78, 4.15, 7.18], [-2.34, 2.78, 7.12], [-4.85, 1.37, 7.12], [-3.59, 2.07, 9.32], [-6.04, 3.49, 9.3], [-1.15, 0.66, 9.3], [-1.2, 2.07, 11.48], [-3.54, 3.49, 11.49], [-3.64, 0.66, 11.49], [-4.78, 4.15, 13.68], [-2.39, 2.84, 13.66], [-4.79, 1.31, 13.65], [-3.6, 2.07, 15.82], [-6.04, 3.5, 15.81], [-1.13, 0.66, 15.84], [-1.17, 2.07, 17.92], [-3.68, 3.41, 17.98], [-3.65, 0.73, 17.99], [-7.18, 0.0, 7.18], [-4.73, -1.36, 7.12], [-7.24, 5.51, 7.12], [-5.98, -2.07, 9.32], [-8.43, -0.65, 9.3], [-3.54, 4.8, 9.3], [-3.59, 6.22, 11.48], [-5.93, -0.65, 11.49], [-6.03, 4.8, 11.49], [-7.18, -0.0, 13.66], [-4.78, -1.32, 13.66], [-7.18, 5.47, 13.67], [-5.97, 6.22, 15.83], [-8.43, -0.66, 15.86], [-3.52, 4.82, 15.89], [-3.55, 6.21, 18.15], [-5.86, -0.62, 18.02], [-5.86, 4.77, 18.02], [-11.96, 0.0, 7.18], [-9.51, -1.36, 7.12], [-0.06, 1.37, 7.12], [-10.77, -2.07, 9.32], [-1.25, 3.49, 9.3], [-8.32, 4.8, 9.3], [-8.37, -2.07, 11.48], [-10.71, -0.65, 11.49], [-10.81, -3.49, 11.49], [-11.96, 0.0, 13.67], [-9.56, -1.31, 13.66], [-0.01, 1.31, 13.66], [-10.75, -2.07, 15.82], [-1.25, 3.48, 15.84], [-8.31, 4.81, 15.86], [-8.18, -2.07, 18.07], [-10.59, -0.74, 18.02], [-10.59, -3.4, 18.01], [-2.39, 0.0, 7.18], [-11.91, 2.78, 7.12], [-2.45, 5.51, 7.12], [-1.2, 6.22, 9.32], [-3.65, -0.65, 9.3], [-10.72, 0.66, 9.3], [-10.76, 2.07, 11.48], [-1.14, 7.63, 11.49], [-1.24, 4.8, 11.49], [-2.4, -0.0, 13.68], [-11.96, 2.82, 13.67], [-2.39, 5.47, 13.67], [-1.2, 6.21, 15.86], [-3.65, -0.68, 15.89], [-10.71, 0.66, 15.88], [-10.89, 2.07, 18.11], [-1.24, 7.68, 18.04], [-1.23, 4.74, 18.04], [-1.42, 4.14, 31.19], [-1.42, 6.21, 31.28], [-1.42, 6.21, 29.09], [-1.42, 4.14, 29.09], [-1.42, 4.14, 26.98], [-1.42, 6.21, 26.98], [-1.41, 6.21, 24.86], [-1.42, 4.15, 24.91], [-1.4, 4.2, 22.75], [-1.41, 6.21, 22.75], [-1.39, 6.21, 20.38], [-1.42, 4.16, 20.85], [-7.4, 2.07, 31.19], [-7.4, 4.14, 31.28], [-7.4, 4.14, 29.09], [-7.4, 2.07, 29.09], [-7.4, 2.07, 26.98], [-7.4, 4.14, 26.98], [-7.4, 4.15, 24.84], [-7.4, 2.07, 24.9], [-7.4, 2.07, 22.68], [-7.4, 4.17, 22.79], [-7.37, 4.13, 20.24], [-7.34, 2.07, 20.75], [-5.41, 4.14, 31.19], [-5.41, 6.21, 31.28], [-5.4, 6.21, 29.09], [-5.4, 4.14, 29.09], [-5.4, 4.14, 26.98], [-5.4, 6.21, 26.98], [-5.41, 6.21, 24.85], [-5.41, 4.15, 24.91], [-5.43, 4.18, 22.7], [-5.42, 6.22, 22.75], [-5.47, 6.21, 20.38], [-5.39, 4.15, 20.81], [-3.41, 6.22, 31.19], [-3.41, -0.0, 31.28], [-3.41, -0.0, 29.09], [-3.41, 6.21, 29.09], [-3.41, 6.21, 26.98], [-3.41, -0.0, 26.98], [-3.42, -0.02, 24.85], [-3.41, 6.21, 24.92], [-3.42, 6.21, 22.63], [-3.42, -0.05, 22.79], [-3.38, 0.01, 20.47], [-3.43, 6.21, 20.51], [-1.42, 0.0, 31.19], [-1.42, 2.07, 31.28], [-1.42, 2.07, 29.09], [-1.42, -0.0, 29.09], [-1.42, -0.0, 26.98], [-1.42, 2.07, 26.98], [-1.41, 2.07, 24.86], [-1.42, -0.0, 24.91], [-1.4, -0.05, 22.75], [-1.42, 2.07, 22.83], [-1.44, 2.07, 20.78], [-1.42, -0.02, 20.85], [-11.39, 2.07, 31.19], [-11.39, 4.14, 31.28], [-11.39, 4.14, 29.09], [-11.39, 2.07, 29.09], [-11.39, 2.07, 26.98], [-11.39, 4.14, 26.98], [-11.38, 4.12, 24.84], [-11.38, 2.07, 24.93], [-11.37, 2.07, 22.6], [-11.38, 4.1, 22.8], [-11.44, 4.16, 20.31], [-11.34, 2.07, 20.51], [-9.39, 4.14, 31.19], [-9.4, -2.07, 31.28], [-9.39, -2.07, 29.09], [-9.39, 4.14, 29.09], [-9.39, 4.14, 26.98], [-9.39, -2.07, 26.98], [-9.38, -2.07, 24.85], [-9.39, 4.14, 24.92], [-9.39, 4.14, 22.67], [-9.38, -2.07, 22.78], [-9.51, -2.07, 20.5], [-9.4, 4.14, 20.79], [-7.4, -2.07, 31.19], [-7.4, -0.0, 31.28], [-7.4, -0.0, 29.09], [-7.4, -2.07, 29.09], [-7.4, -2.07, 26.98], [-7.4, -0.0, 26.98], [-7.4, -0.01, 24.84], [-7.4, -2.07, 24.93], [-7.42, -2.07, 22.59], [-7.4, -0.03, 22.79], [-7.37, 0.02, 20.25], [-7.47, -2.07, 20.53], [-5.41, 0.0, 31.19], [-5.41, 2.07, 31.28], [-5.4, 2.07, 29.09], [-5.4, -0.0, 29.09], [-5.4, -0.0, 26.98], [-5.4, 2.07, 26.98], [-5.42, 2.07, 24.85], [-5.41, -0.0, 24.91], [-5.43, -0.04, 22.7], [-5.42, 2.07, 22.81], [-5.34, 2.07, 20.62], [-5.39, -0.01, 20.81], [-3.41, 2.07, 31.19], [-3.41, 4.14, 31.28], [-3.41, 4.14, 29.09], [-3.41, 2.07, 29.09], [-3.41, 2.07, 26.98], [-3.41, 4.14, 26.98], [-3.42, 4.16, 24.85], [-3.41, 2.07, 24.89], [-3.43, 2.07, 22.78], [-3.42, 4.19, 22.8], [-3.38, 4.12, 20.46], [-3.4, 2.07, 20.88], [-11.39, -2.07, 31.19], [-11.39, -0.0, 31.28], [-11.39, -0.0, 29.09], [-11.39, -2.07, 29.09], [-11.39, -2.07, 26.98], [-11.39, -0.0, 26.98], [-11.38, 0.01, 24.84], [-11.38, -2.07, 24.89], [-11.36, -2.07, 22.74], [-11.38, 0.04, 22.8], [-11.45, -0.02, 20.32], [-11.43, -2.07, 20.83], [-9.39, 0.0, 31.19], [-9.4, 2.07, 31.28], [-9.39, 2.07, 29.09], [-9.39, -0.0, 29.09], [-9.39, -0.0, 26.98], [-9.39, 2.07, 26.98], [-9.39, 2.07, 24.85], [-9.39, -0.0, 24.92], [-9.39, 0.01, 22.67], [-9.4, 2.07, 22.77], [-9.3, 2.07, 20.46], [-9.4, 0.0, 20.8]], "relaxed_positions_A": [[-9.57, 4.15, 7.18], [-7.12, 2.78, 7.12], [-9.63, 1.37, 7.12], [-8.38, 2.07, 9.32], [-10.82, 3.49, 9.3], [-5.93, 0.66, 9.3], [-5.98, 2.07, 11.48], [-8.32, 3.49, 11.49], [-8.42, 0.66, 11.49], [-9.57, 4.15, 13.69], [-7.17, 2.84, 13.67], [-9.58, 1.32, 13.68], [-8.37, 2.08, 15.84], [-10.83, 3.48, 15.9], [-5.91, 0.65, 15.84], [-6.03, 2.08, 17.92], [-8.51, 3.4, 18.07], [-8.49, 0.74, 18.06], [-4.78, 4.15, 7.18], [-2.34, 2.78, 7.12], [-4.85, 1.37, 7.12], [-3.59, 2.07, 9.32], [-6.04, 3.49, 9.3], [-1.15, 0.66, 9.3], [-1.2, 2.07, 11.48], [-3.54, 3.49, 11.49], [-3.64, 0.66, 11.49], [-4.77, 4.16, 13.68], [-2.39, 2.83, 13.68], [-4.78, 1.32, 13.67], [-3.58, 2.07, 15.88], [-6.05, 3.51, 15.85], [-1.12, 0.64, 15.85], [-1.13, 2.07, 17.92], [-3.59, 3.4, 18.13], [-3.59, 0.75, 18.13], [-7.18, 0.0, 7.18], [-4.73, -1.36, 7.12], [-7.24, 5.51, 7.12], [-5.98, -2.07, 9.32], [-8.43, -0.65, 9.3], [-3.54, 4.8, 9.3], [-3.59, 6.22, 11.48], [-5.93, -0.65, 11.49], [-6.03, 4.8, 11.49], [-7.18, 0.0, 13.68], [-4.77, -1.31, 13.69], [-7.17, 5.47, 13.68], [-5.98, 6.22, 15.88], [-8.42, -0.65, 15.9], [-3.52, 4.83, 15.94], [-3.56, 6.22, 18.27], [-5.91, -0.6, 18.08], [-5.88, 4.75, 18.08], [-11.96, 0.0, 7.18], [-9.51, -1.36, 7.12], [-0.06, 1.37, 7.12], [-10.77, -2.07, 9.32], [-1.25, 3.49, 9.3], [-8.32, 4.8, 9.3], [-8.37, -2.07, 11.48], [-10.71, -0.65, 11.49], [-10.81, -3.49, 11.49], [-11.95, 0.01, 13.68], [-9.55, -1.31, 13.68], [0.0, 1.31, 13.67], [-10.75, -2.07, 15.84], [-1.25, 3.5, 15.85], [-8.3, 4.81, 15.89], [-8.19, -2.07, 18.1], [-10.62, -0.74, 18.06], [-10.59, -3.39, 18.06], [-2.39, 0.0, 7.18], [-11.91, 2.78, 7.12], [-2.45, 5.51, 7.12], [-1.2, 6.22, 9.32], [-3.65, -0.65, 9.3], [-10.72, 0.66, 9.3], [-10.76, 2.07, 11.48], [-1.14, 7.63, 11.49], [-1.24, 4.8, 11.49], [-2.4, -0.01, 13.69], [-11.96, 2.83, 13.69], [-2.39, 5.47, 13.69], [-1.18, 6.21, 15.88], [-3.64, -0.68, 15.95], [-10.71, 0.67, 15.9], [-10.91, 2.07, 18.12], [-1.26, 7.69, 18.09], [-1.23, 4.75, 18.08], [-1.53, 4.15, 31.37], [-1.53, 6.22, 31.46], [-1.53, 6.22, 29.27], [-1.53, 4.15, 29.26], [-1.53, 4.15, 27.15], [-1.53, 6.22, 27.15], [-1.53, 6.22, 25.0], [-1.53, 4.15, 25.06], [-1.5, 4.17, 22.79], [-1.52, 6.22, 22.88], [-1.49, 6.22, 20.38], [-1.54, 4.15, 20.88], [-7.51, 2.08, 31.37], [-7.52, 4.15, 31.46], [-7.51, 4.14, 29.27], [-7.51, 2.07, 29.26], [-7.51, 2.07, 27.15], [-7.51, 4.15, 27.15], [-7.52, 4.16, 24.99], [-7.52, 2.07, 25.06], [-7.51, 2.08, 22.79], [-7.52, 4.18, 22.95], [-7.46, 4.1, 20.23], [-7.47, 2.08, 20.9], [-5.52, 4.15, 31.37], [-5.52, 6.22, 31.46], [-5.52, 6.22, 29.27], [-5.52, 4.15, 29.26], [-5.52, 4.15, 27.15], [-5.52, 6.22, 27.15], [-5.53, 6.22, 25.0], [-5.52, 4.15, 25.07], [-5.55, 4.17, 22.78], [-5.54, 6.22, 22.88], [-5.58, 6.22, 20.38], [-5.52, 4.15, 20.88], [-3.52, 6.22, 31.37], [-3.53, 0.0, 31.46], [-3.52, 0.0, 29.27], [-3.52, 6.22, 29.26], [-3.52, 6.22, 27.15], [-3.52, 0.0, 27.15], [-3.53, -0.03, 24.99], [-3.53, 6.22, 25.08], [-3.53, 6.22, 22.71], [-3.53, -0.05, 22.92], [-3.52, 0.0, 20.57], [-3.53, 6.22, 20.66], [-1.53, 0.0, 31.37], [-1.53, 2.07, 31.46], [-1.53, 2.07, 29.27], [-1.53, 0.0, 29.26], [-1.53, 0.0, 27.15], [-1.53, 2.07, 27.15], [-1.52, 2.07, 25.0], [-1.53, 0.0, 25.06], [-1.5, -0.02, 22.8], [-1.52, 2.08, 22.97], [-1.59, 2.08, 20.61], [-1.54, -0.0, 20.89], [-11.5, 2.08, 31.37], [-11.5, 4.15, 31.46], [-11.5, 4.14, 29.27], [-11.5, 2.07, 29.26], [-11.5, 2.07, 27.15], [-11.5, 4.15, 27.15], [-11.49, 4.13, 24.99], [-11.5, 2.07, 25.11], [-11.48, 2.08, 22.65], [-11.49, 4.11, 22.95], [-11.57, 4.19, 20.24], [-11.43, 2.08, 20.6], [-9.51, 4.15, 31.37], [-9.51, -2.07, 31.46], [-9.51, -2.07, 29.27], [-9.51, 4.15, 29.26], [-9.51, 4.15, 27.15], [-9.51, -2.07, 27.15], [-9.5, -2.07, 24.99], [-9.51, 4.15, 25.08], [-9.51, 4.14, 22.73], [-9.5, -2.07, 22.9], [-9.6, -2.08, 20.54], [-9.51, 4.15, 20.84], [-7.51, -2.07, 31.37], [-7.52, 0.0, 31.46], [-7.51, 0.0, 29.27], [-7.51, -2.07, 29.26], [-7.51, -2.07, 27.15], [-7.51, 0.0, 27.15], [-7.52, -0.02, 24.99], [-7.51, -2.07, 25.1], [-7.53, -2.07, 22.66], [-7.52, -0.03, 22.95], [-7.47, 0.04, 20.25], [-7.59, -2.07, 20.6], [-5.52, 0.0, 31.37], [-5.52, 2.07, 31.46], [-5.52, 2.07, 29.27], [-5.52, 0.0, 29.26], [-5.52, 0.0, 27.15], [-5.52, 2.07, 27.15], [-5.53, 2.08, 25.0], [-5.52, 0.0, 25.07], [-5.55, -0.02, 22.78], [-5.53, 2.07, 22.97], [-5.47, 2.07, 20.58], [-5.52, -0.0, 20.87], [-3.52, 2.08, 31.37], [-3.53, 4.15, 31.46], [-3.52, 4.14, 29.27], [-3.52, 2.07, 29.26], [-3.52, 2.07, 27.15], [-3.52, 4.15, 27.15], [-3.53, 4.18, 24.99], [-3.53, 2.07, 25.04], [-3.53, 2.07, 22.88], [-3.53, 4.2, 22.92], [-3.53, 4.15, 20.58], [-3.53, 2.07, 21.01], [-11.5, -2.07, 31.37], [-11.5, 0.0, 31.46], [-11.5, 0.0, 29.27], [-11.5, -2.07, 29.26], [-11.5, -2.07, 27.15], [-11.5, 0.0, 27.15], [-11.49, 0.02, 24.99], [-11.49, -2.07, 25.06], [-11.5, -2.07, 22.8], [-11.49, 0.04, 22.94], [-11.56, -0.03, 20.27], [-11.55, -2.07, 20.9], [-9.51, 0.0, 31.37], [-9.51, 2.07, 31.46], [-9.51, 2.07, 29.27], [-9.51, 0.0, 29.26], [-9.51, 0.0, 27.15], [-9.51, 2.07, 27.15], [-9.52, 2.08, 24.99], [-9.51, 0.0, 25.08], [-9.51, 0.01, 22.73], [-9.52, 2.08, 22.9], [-9.42, 2.08, 20.52], [-9.51, 0.0, 20.84]], "largest_force_eV_per_A": 0.044}, "run_times": ["structure search with the learned potential PET-MAD and D3 (234 atoms): 454 s on 16 vCPUs (AMD EPYC).", "r²SCAN+rVV10 relaxation of a slab in our DFT code, 5 runs (90 to 234 atoms): 74 to 1,590 s each on 16 vCPUs (AMD EPYC, Intel Xeon).", "r²SCAN+rVV10 single point of a slab in our DFT code, 2 runs (234 atoms): 269 to 290 s each on 60 vCPUs (Intel Xeon).", "r²SCAN+rVV10 single point of a slab in our DFT code, 3 runs (90 to 144 atoms): 85 to 164 s each on 16 vCPUs (AMD EPYC, Intel Xeon)."]}